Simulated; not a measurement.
{"formula": "SrZr0.625Hf0.375O3", "space_group": "Pnma", "property": "random alloy", "of": {"alloy": "SrZr1-xHfxO3", "x": 0.375}, "method": {"name": "r²SCAN on a special quasirandom cell of 120 atoms, at 0 K and without the entropy of mixing; the gap is HSE06's without spin–orbit coupling, self-consistent on one k-point, plus what a dense mesh adds in the end members, and with degenerate band edges averaged", "program": "The DFT code, and icet 4.0 for the arrangement", "known_error": "In our tests on crystals other than halides to which it gave 4 to 6 eV, HSE06 missed 14 measured band gaps by 0.4 eV on average, nearly always too narrow, and 28 edges of absorption by as much, either way; in 15 alloys, mostly of tetrahedral semiconductors, its bowing was 0.2 eV off on average."}, "notes": ["The distances are means over each shared site's 6 nearest atoms.", "The formation energy is relative to fcc Sr (ferromagnetic in r²SCAN, unlike the real metal; the moments lower that metal by about 8 meV per Sr atom), ω-Zr (lower in r²SCAN than its usual form), hcp Hf and O₂ molecules.", "Coordinates of k are in the reciprocal axes of the conventional cell."], "caution": "Some of these results are doubtful; see the notes after them.", "structure": {"cell": {"a": 5.824, "b": 8.191, "c": 5.785}, "sites": [["Sr", "4c", 0.0289, 0.25, 0.4937], [{"Zr": 0.625, "Hf": 0.375}, "4a", 0, 0, 0], ["O", "4c", 0.4827, 0.25, 0.5726], ["O", "8d", 0.2158, 0.5382, 0.7157]], "relaxed_in": "r²SCAN", "starting_structure": "one between the relaxed SrZrO3 and SrHfO3, both begun in the structure of SrZrO3, which is a measured one from the Crystallography Open Database"}, "values": {"band_gap_eV": 5.47, "band_gap_with_spin_orbit_eV": 5.45, "gap_type": null, "valence_top_at": "near k = (0.5, 0.03, 0.5)", "conduction_bottom_at": "Γ", "least_direct_gap_eV": 5.5, "bowing_at_this_x_eV": 0.21, "end_members_gaps_in_this_structure_eV": {"SrZrO3": 5.31, "SrHfO3": 5.86}, "mixing_energy_meV_per_atom": 0.2, "interaction_parameter_eV_per_shared_site": 0.005, "formation_energy_eV_per_atom": -3.614, "density_g_per_cm3": 6.25, "volume_Å3_per_atom": 13.8, "volume_above_vegards_law_percent": 0.0, "mean_nearest_neighbour_distances_Å": {"Zr–O": 2.1, "Hf–O": 2.09}}, "ground_state": {"method": "r²SCAN", "program": "dft", "energy_above_hull_meV_per_atom": 0}, "notes_on_the_results": {"notes": ["The direct and indirect gaps are too close to tell which is the smaller.", "The gap with spin–orbit coupling is HSE06's, less the 0.02 eV that the coupling takes from r²SCAN's gap in this cell.", "The structure is the supercell's average, in SrZrO3's symmetry, and the atoms lie up to 0.03 Å from its sites. A learned potential took the relaxation's first steps, and DFT finished it."]}, "run_times": {"this_property": ["r²SCAN single point, 2 runs (20 atoms): 14 s (150 k-points) and 18 s (36 k-points, spin-polarised) on 4 vCPUs.", "r²SCAN relaxation (20 atoms, 36 k-points, 4 steps): 3 s on one H100 GPU.", "r²SCAN single point with band energies, 6 runs: from 7 s (20 atoms, 6 k-points, bands at 3 k-points) to 5.8 min (120 atoms, 1 k-point, bands at 4 k-points) on 4 vCPUs, summing to 6.9 min.", "The learned potential PET-MAD, first guess at the structure, which DFT may not use (20 atoms): 17 s on 4 vCPUs (AMD EPYC).", "r²SCAN single point, 4 runs (20 atoms): from 23 s (48 k-points) to 35 s (150 k-points) on 4 vCPUs (Intel Xeon), summing to 1.9 min.", "r²SCAN relaxation (20 atoms, 36 k-points, 4 steps): 23 s on 4 vCPUs (Intel Xeon).", "r²SCAN relaxation (120 atoms, 2×2×2 k-mesh, 4 steps): 3.3 min on 16 vCPUs (Intel Xeon).", "r²SCAN single point with band energies (20 atoms, 36 k-points, bands at 72 k-points): 11 s on 16 vCPUs (Intel Xeon).", "r²SCAN single point with band energies (20 atoms, 36 k-points, bands at 15 k-points): 23 s on 4 vCPUs (Intel Xeon).", "The learned potential PET-MAD, relaxations of the shaken end members, with the choice of their supercell (120 atoms): 60 s on 4 vCPUs (AMD EPYC).", "HSE06 single point with band energies, 4 runs (20 atoms, bands at 3 k-points): from 18 s (24 k-points) to 72 s (6 k-points) on 16 vCPUs (Intel Xeon), summing to 3.2 min.", "icet and the learned potential PET-MAD, search for a special quasirandom structure, and its relaxation to start DFT from (120 atoms): 41 s on 4 vCPUs (AMD EPYC).", "r²SCAN+SOC single point with band energies, 2 runs (20 atoms, 6 k-points, bands at 3 k-points): 20 to 25 s each on 4 vCPUs (Intel Xeon).", "r²SCAN+SOC single point with band energies (120 atoms, 1 k-point, bands at 2 k-points): 4.6 min on 16 vCPUs (Intel Xeon).", "HSE06 single point with unfolded bands, 2 runs (120 atoms, 1 k-point): 16 min (bands at 1 k-point) and 51 min (bands at 2 k-points) on 16 vCPUs (Intel Xeon).", "Together these used 21 vCPU-hours and 3 s of an H100.", "Its runs, timed or not, include those on its pure end members."]}}